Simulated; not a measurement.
{"formula": "(H3O)CdCl3", "space_group": "Pnma", "property": "electric field gradients and quadrupole couplings", "method": {"name": "r²SCAN+rVV10", "program": "dft", "known_error": "In our tests on 74 crystals, 83 quadrupole couplings of various elements lay typically 10% from the measured ones, and within 25% four times in five, though small ones can be far off."}, "notes": ["The gradients are for atoms at rest. Vzz is the tensor's principal value of largest size. A coupling is the size of eQVzz/h, for the isotope's tabulated quadrupole moment Q (Stone, IAEA, INDC(NDS)-0833, 2021). A site's number counts its element's sites in the structure's order.", "Our tests had no ²H. Where water or a CH₃, NH₃ or NH₄ group turns, a measured coupling is an average, and can be far smaller.", "The remaining notes are on the crystal's structure and ground state.", "The gap in r²SCAN+rVV10 is typically 20 to 30% too narrow, by our tests."], "caution": "Some of these results are doubtful; see the notes after them.", "values": {"sites": {"Cd": {"Vzz_1e21_V_per_m2": 3.99, "asymmetry": 0.87}, "O": {"Vzz_1e21_V_per_m2": -12.5, "asymmetry": 0.13, "isotope": "17O", "quadrupole_coupling_size_MHz": 7.75, "highest_NQR_line_MHz": 2.32}, "H1": {"Vzz_1e21_V_per_m2": 2.92, "asymmetry": 0.12, "isotope": "2H", "quadrupole_coupling_size_MHz": 0.202, "highest_NQR_line_MHz": 0.158}, "H2": {"Vzz_1e21_V_per_m2": 2.45, "asymmetry": 0.15, "isotope": "2H", "quadrupole_coupling_size_MHz": 0.17, "highest_NQR_line_MHz": 0.134}, "Cl1": {"Vzz_1e21_V_per_m2": 3.91, "asymmetry": 0.51, "Vzz_axis": "at 29° to the line to its nearest atom, an H", "isotope": "35Cl", "quadrupole_coupling_size_MHz": 7.73, "highest_NQR_line_MHz": 4.03}, "Cl2": {"Vzz_1e21_V_per_m2": -9.67, "asymmetry": 0.86, "Vzz_axis": "at 89° to its shortest bond (to Cd)", "isotope": "35Cl", "quadrupole_coupling_size_MHz": 19.1, "highest_NQR_line_MHz": 10.7}, "Cl3": {"Vzz_1e21_V_per_m2": 5.05, "asymmetry": 0.37, "Vzz_axis": "at 55° to the line to its nearest atom, an H", "isotope": "35Cl", "quadrupole_coupling_size_MHz": 9.97, "highest_NQR_line_MHz": 5.1}}}, "structure": {"cell": {"a": 8.803, "b": 4.044, "c": 14.829}, "sites": [["Cd", "4c", 0.2025, 0.25, 0.026], ["O", "4c", 0.4505, 0.25, 0.799], ["H", "4c", 0.4374, 0.25, 0.7321], ["H", "8d", 0.0197, 0.0546, 0.6883], ["Cl", "4c", -0.0153, 0.25, 0.9031], ["Cl", "4c", 0.1566, 0.25, 0.4635], ["Cl", "4c", 0.3108, 0.25, 0.1891]], "relaxed_in": "r²SCAN+rVV10", "starting_structure": "a calculated one from the Materials Project"}, "ground_state": {"method": "r²SCAN+rVV10", "program": "dft", "energy_above_hull_meV_per_atom": 26, "magnetic_order": "none"}, "notes_on_the_results": {"notes": ["By Löwdin's projections, Cl1's p orbital along the axis of Vzz holds 1.84 electrons, and the two across it 1.91 each on average; Cl2's p orbital along the axis of Vzz holds 1.98 electrons, and the two across it 1.85 each on average; Cl3's p orbital along the axis of Vzz holds 1.83 electrons, and the two across it 1.89 each on average. These counts move charge from anions to cations, so they compare only between sites with like neighbours, and to about 0.03 electron. In our tests an imbalance of under 0.2 electron followed the gradient poorly.", "Where the asymmetry is near 1, Vzz's sign and axis say little.", "The remaining notes are on the crystal's structure and ground state.", "The crystal's relaxation moved far from the starting structure."]}, "run_times": {"this_property": ["r²SCAN+rVV10 single point with electric field gradients (32 atoms, 84 k-points): 14 s on 16 vCPUs (AMD EPYC).", "r²SCAN+rVV10 single point (32 atoms, 84 k-points): 20 s on 16 vCPUs (AMD EPYC).", "Together these used 9.1 vCPU-minutes."]}}